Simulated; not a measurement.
{"formula": "Ti8SnBi2", "space_group": "C2/m", "property": "plasma frequency and Fermi velocity", "method": {"name": "r²SCAN", "program": "The DFT code and BoltzTraP2 26.3.1", "known_error": "In our tests on 28 metals, its plasma frequencies missed the measured ones by 13% in the median and were mostly too high, most of all in the magnets Fe and FeSn, at 1.7 and 2.6 times the measured."}, "notes": ["BoltzTraP2 interpolated the bands from 383 irreducible k-points. The sums over the Fermi surface are at 300 K, without spin–orbit coupling. The plasma frequency is Drude's, unscreened. All electrons are taken to have one mean free path λ, which isn't calculated. Correlations that make electrons heavier are left out.", "These are the figures of the magnetic order that is given, and can change much with that order.", "The remaining notes are on the crystal's structure and ground state.", "r²SCAN can give a metal moments that are too large, or that the real one lacks, and can choose the wrong order."], "structure": {"cell": {"a": 14.146, "b": 4.665, "c": 7.182, "beta": 118.45}, "sites": [["Ti", "4i", 0.0858, 0, 0.445], ["Ti", "4i", 0.1761, 0, 0.8944], ["Ti", "4i", 0.3555, 0, 0.8127], ["Ti", "4i", 0.4685, 0, 0.252], ["Sn", "2a", 0, 0, 0], ["Bi", "4i", 0.2938, 0, 0.3538]], "relaxed_in": "r²SCAN", "starting_structure": "a calculated one from the Alexandria database"}, "values": {"plasma_frequency_eV": 1.31, "rms_fermi_velocity_1e5_m_per_s": 1.52, "resistivity_times_mean_free_path_1e-16_ohm_m2": 47.6, "lowest_plasma_frequency_eV": 0.71, "highest_plasma_frequency_eV": 1.6, "resistivity_times_mean_free_path_along_best_axis_1e-16_ohm_m2": 34.3, "resistivity_times_mean_free_path_along_worst_axis_1e-16_ohm_m2": 126}, "ground_state": {"method": "r²SCAN", "program": "dft", "energy_above_hull_meV_per_atom": 47, "magnetic_order": "antiferromagnetic"}, "notes_on_the_results": {"notes": ["The plasma frequency is 1.60 eV at 3° from c, 1.46 along b and 0.71 at 3° from the normal to the bc plane, with a root mean square of 1.31. On their own k-mesh, these sums have 0.54 states per eV and atom at the Fermi level.", "The resistivity times λ is 34.3 × 10⁻¹⁶ Ω m² along b, 38.6 at 4° from c and 126 at 4° from the normal to the bc plane, with a harmonic mean of 47.6."]}, "run_times": {"this_property": ["r²SCAN single point with band energies, 5 runs (22 atoms, 210 k-points, spin-polarised): from 60 s (bands at 56 k-points) to 4.0 min (bands at 320 k-points) on 16 vCPUs (AMD EPYC), summing to 13 min.", "BoltzTraP2, band interpolation and Boltzmann transport, 3 runs (22 atoms, 22 bands): from 4 s (56 irreducible k-points) to 8 s (383 irreducible k-points) on 4 vCPUs (AMD EPYC), summing to 17 s.", "Together these used 3.6 vCPU-hours."]}}